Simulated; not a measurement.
{"formula": "Sn4PSe3", "space_group": "I4/mmm", "property": "relaxed structure and formation energy", "method": {"name": "r²SCAN+rVV10", "program": "dft"}, "notes": ["A learned potential took the relaxation's first steps, and DFT finished it. No distortion of lower symmetry was looked for, except any that an order of spins or orbitals brings, so the crystal may be unstable against one.", "The values with spin–orbit coupling rest on a further run, with no atom moved. All the others leave it out.", "The hull is built from a list of measured and predicted phases of these elements, in the same method. Most of those were relaxed by a learned potential and then loosely by DFT, which in a few left the potential's cell as it was.", "The states at the Fermi level are averaged over about 0.1 eV.", "A label such as Sn1 counts that element's sites, in the structure's order.", "Our list of phases has no other structure of this formula, so none was compared."], "values": {"formation_energy_eV_per_atom": -0.297, "energy_above_hull_meV_per_atom": 78, "cohesive_energy_eV_per_atom": 3.49, "band_gap_eV": 0.0, "states_at_fermi_level_per_eV_per_atom": 0.35, "unenhanced_sommerfeld_coefficient_mJ_per_K2_per_mol_of_atoms": 0.83, "density_g_per_cm3": 6.1, "volume_Å3_per_atom": 25.26, "magnetic_order": "none", "formation_energy_with_spin_orbit_eV_per_atom": -0.288, "band_gap_with_spin_orbit_eV": 0.0, "states_at_fermi_level_with_spin_orbit_per_eV_per_atom": 0.36, "dimensions_of_bonding": 3, "is_polar": false, "nearest_neighbours_Å": {"Sn–P": 2.77, "Sn–Se": 2.92}, "neighbours": {"Sn1": "2 P at 2.92 Å and 4 Se (2 at 2.92 and 2 at 2.96 Å) [SnP₂Se₄ octahedron]", "Sn2": "1 P at 2.77 Å and 5 Se (4 at 2.93 and 1 at 3.15 Å) [SnPSe₅ octahedron, angles 86 to 94°]", "P": "6 Sn (2 at 2.77 and 4 at 2.92 Å)", "Se1": "6 Sn (4 at 2.92 and 2 at 3.15 Å)", "Se2": "6 Sn (4 at 2.93 and 2 at 2.96 Å)"}, "lowest_mixture_of_other_formulas": [{"formula": "SnSe", "space_group": "Pnma", "share_of_atoms": 0.75, "formation_energy_eV_per_atom": -0.478, "structure_is_from": "the Materials Project"}, {"formula": "SnP", "space_group": "P-3", "share_of_atoms": 0.25, "formation_energy_eV_per_atom": -0.064, "structure_is_from": "our own calculations"}], "energy_above_that_mixture_meV_per_atom": 78}, "structure": {"cell": {"a": 5.844, "c": 11.833}, "sites": [["Sn", "4c", 0, 0.5, 0], ["Sn", "4e", 0, 0, 0.234], ["P", "2a", 0, 0, 0], ["Se", "2b", 0, 0, 0.5], ["Se", "4d", 0, 0.5, 0.25]], "relaxed_in": "r²SCAN+rVV10", "before_relaxation": {"source": "a calculated one from the Alexandria database", "space_group": "I4/mmm", "cell": {"a": 5.907, "c": 11.955}, "sites": [["Sn", "4c", 0, 0.5, 0], ["Sn", "4e", 0, 0, 0.2336], ["P", "2a", 0, 0, 0], ["Se", "2b", 0, 0, 0.5], ["Se", "4d", 0, 0.5, 0.25]]}}, "notes_on_the_results": {"notes": ["Through its 2 P and 4 Se, Sn1 shares edges with 12 Sn, and corners with 6 Sn (Sn–Se/P–Sn 180°). Through its 1 P and 5 Se, Sn2 shares edges with 12 Sn, and corners with 6 Sn (Sn–P/Se–Sn 173 to 180°).", "The formation energy is relative to grey Sn, black P (measured enthalpies usually start from red P or else from white P, which lies higher) and trigonal Se.", "No lower state came from starting with parallel or opposed spins."], "on_the_method": {"known_error": "On compounds with a large volume per atom in our tests, it missed measured formation enthalpies by 0.06 eV per atom and volumes by 1.7% on average. Its competing phases and elements may have used any of our builds. Put on one zero, their energies agreed within 0.13 meV per atom in nine of ten, but about one magnetic run in fifty ended in another state."}}, "run_times": {"relaxation_and_ground_state": ["The learned potential PET-MAD, first guess at the structure, which DFT may not use (8 atoms): 8 s on 4 vCPUs (AMD EPYC).", "r²SCAN+rVV10 single point, 5 runs (8 atoms): from 7 s to 17 s (both of those: 144 k-points, spin-polarised, light settings) on 4 vCPUs (Intel Xeon), summing to 56 s.", "r²SCAN+rVV10 single point, 2 runs (16 atoms, 72 k-points, spin-polarised, light settings): 8 to 28 s each on 16 vCPUs (Intel Xeon).", "r²SCAN+rVV10 relaxation, 2 runs (8 atoms): 7 s (200 k-points, 5 steps) and 14 s (432 k-points, 4 steps) on 16 vCPUs (Intel Xeon).", "r²SCAN+rVV10 single point with band energies (8 atoms, 245 k-points, bands at 105 k-points): 7 s on 16 vCPUs (Intel Xeon).", "r²SCAN+rVV10 single point with density of states (8 atoms, 5×5×5 k-mesh, 10×10×10 k-mesh for the density of states): 6 s on 16 vCPUs (Intel Xeon).", "r²SCAN+rVV10+SOC single point with density of states (8 atoms, 5×5×5 k-mesh, 10×10×10 k-mesh for the density of states): 20 s on 16 vCPUs (Intel Xeon).", "Together these used 28 vCPU-minutes."]}}